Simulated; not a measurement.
{"formula": "BaGe2", "space_group": "I4_1/amd", "property": "the band gap in LAK, TASK, mTASK or HLE17, semilocal stand-ins for a hybrid", "method": {"name": "a meta-GGA made for gaps, starting from the crystal as relaxed in r²SCAN", "program": "VASP 6.6.1", "settings": {"functional": "mTASK"}, "run_in": "mTASK", "in_general": "Each meta-GGA is self-consistent on the ground state's structure and magnetic order, without spin–orbit coupling. In our tests against measured gaps, mean errors for s–p semiconductors and wide-gap insulators were: TASK +0.1 and −0.5 eV, mTASK +0.4 and +0.5, LAK −0.2 and −2.4, HLE17 −0.3 and −1.7, and r²SCAN −0.6 and −2.5. All were low for oxides with empty d shells, and TASK averaged −0.7 in oxides and fluorides. VASP gives the levels, and our own scripts find the band edges. Any check in GPAW calls Libxc through a wrapper of our own for LAK and HLE17, and makes some of its PAW files afresh."}, "values": {"band_gap_in_mTASK_in_eV": 0, "excess_of_the_least_direct_gap_over_the_band_gap_in_mTASK_in_eV": null}, "structure": {"origin_choice": 2, "cell": {"a": 4.793, "c": 14.722}, "sites": [["Ba", "4a", 0, 0.75, 0.125], ["Ge", "8e", 0, 0.25, 0.292]], "relaxed_in": "r²SCAN", "starting_structure": "a measured one from the Crystallography Open Database"}, "notes_on_the_results": {"notes": ["Band gap in mTASK, by VASP, on the structure that r²SCAN gave: none, as the valence and conduction bands overlap, by at least 0.66 eV.", "Band gap in r²SCAN itself, by our DFT code in the ground state: none, as the valence and conduction bands overlap, by at least 0.63 eV."]}, "run_times": {"this_calculation": ["VASP, mTASK ground state and band-edge search (6 atoms, 147 k-points): 3.5 min on 16 vCPUs (Intel Xeon)."]}}